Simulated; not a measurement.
{"formula": "HgZn2O3", "space_group": "Fdd2", "property": "relaxed structure and formation energy", "method": {"name": "r²SCAN", "program": "dft", "known_error": "On oxides and halides in our tests, it missed measured formation enthalpies by 0.07 eV per atom and volumes by 1% on average. Its competing phases and elements may have used any of our builds. Put on one zero, their energies agreed within 0.13 meV per atom in nine of ten, but about one magnetic run in fifty ended in another state."}, "notes": ["A learned potential took the relaxation's first steps, and DFT finished it. No distortion of lower symmetry was looked for, except any that an order of spins or orbitals brings, so the crystal may be unstable against one.", "The values with spin–orbit coupling rest on a further run, with no atom moved. All the others leave it out.", "The hull is built from a list of measured and predicted phases of these elements, in the same method. Most of those were relaxed by a learned potential and then loosely by DFT, which in a few left the potential's cell as it was.", "A label such as Zn1 counts that element's sites, in the structure's order.", "The formation energy is relative to solid Hg, hcp Zn and O₂ molecules.", "Our list of phases has no other structure of this formula, so none was compared."], "caution": "Some of these results are doubtful; see the notes after them.", "values": {"formation_energy_eV_per_atom": -1.143, "energy_above_hull_meV_per_atom": 82, "cohesive_energy_eV_per_atom": 3.13, "band_gap_eV": 0.0, "states_at_fermi_level_per_eV_per_atom": 0.005, "unenhanced_sommerfeld_coefficient_mJ_per_K2_per_mol_of_atoms": 0.012, "density_g_per_cm3": 7.81, "volume_Å3_per_atom": 13.43, "magnetic_order": "none", "formation_energy_with_spin_orbit_eV_per_atom": -1.142, "band_gap_with_spin_orbit_eV": 0.0, "states_at_fermi_level_with_spin_orbit_per_eV_per_atom": 0.0, "dimensions_of_bonding": 3, "is_polar": true, "nearest_neighbours_Å": {"Zn–O": 1.95, "Hg–O": 2.24}, "neighbours": {"Hg": "4 O (1 at 2.24, 2 at 2.26 and 1 at 2.28 Å) [HgO₄ tetrahedron, angles 101 to 117°]", "Zn1, Zn2 and Zn3": "4 O at 1.95 to 2.00 Å [ZnO₄ tetrahedron, angles 101 to 119°]", "O1 and O3": "3 Zn at 1.98 to 2.00 Å and 1 Hg at 2.26 Å", "O2": "2 Zn at 1.95 Å (120° apart) and 2 Hg at 2.24 and 2.28 Å"}, "shortest_distances_of_other_pairs_Å": {"Hg–Zn": 3.22, "Zn–Zn": 3.28, "Hg–Hg": 3.45}, "lowest_mixture_of_other_formulas": [{"formula": "ZnO", "space_group": "P6_3mc", "share_of_atoms": 0.667, "formation_energy_eV_per_atom": -1.636, "structure_is_from": "the Materials Project"}, {"formula": "HgO", "space_group": "Pnma", "share_of_atoms": 0.333, "formation_energy_eV_per_atom": -0.403, "structure_is_from": "the Materials Project"}], "energy_above_that_mixture_meV_per_atom": 82}, "structure": {"cell": {"a": 6.769, "b": 20.435, "c": 9.324}, "sites": [["Hg", "16b", 0.0091, 0.1715, 0], ["Zn", "8a", 0, 0, 0.4919], ["Zn", "8a", 0, 0, 0.9938], ["Zn", "16b", 0.0004, 0.3364, 0.9938], ["O", "16b", 0.0016, 0.2636, 0.1336], ["O", "16b", 0.0232, 0.4235, 0.6169], ["O", "16b", 0.0276, 0.0816, 0.6054]], "relaxed_in": "r²SCAN", "before_relaxation": {"source": "a calculated one from the Alexandria database", "space_group": "Fdd2", "cell": {"a": 6.884, "b": 20.71, "c": 9.534}, "sites": [["Hg", "16b", 0.0066, 0.1712, 0], ["Zn", "8a", 0, 0, 0.495], ["Zn", "8a", 0, 0, 0.9961], ["Zn", "16b", 0.0009, 0.336, 0.9969], ["O", "16b", 0.0016, 0.263, 0.1364], ["O", "16b", 0.0247, 0.4235, 0.6196], ["O", "16b", 0.0269, 0.0818, 0.6088]]}}, "notes_on_the_results": {"notes": ["The states at the Fermi level are averaged over about 0.1 eV. The mesh of k-points doesn't resolve so few, so they and the Sommerfeld coefficient are only rough.", "Through its 4 O, Hg shares corners with 2 Hg (Hg–O–Hg 100°) and 10 Zn. Through its 4 O, Zn1 shares corners with 4 Hg and 8 Zn (Zn–O–Zn 115 to 117°). Through its 4 O, Zn2 shares corners with 6 Hg and 6 Zn (Zn–O–Zn 116 to 120°). Through its 4 O, Zn3 shares corners with 5 Hg and 7 Zn (Zn–O–Zn 112 to 120°).", "No lower state came from starting with parallel spins.", "Any gap is under 0.05 eV, as the valence and conduction bands touch or nearly do. They are at most 0.02 eV apart.", "With spin–orbit coupling any gap is at most 0.02 eV.", "Its bands, in r²SCAN, touch or overlap only slightly, and that functional can close a real gap."]}, "run_times": {"relaxation_and_ground_state": ["The learned potential PET-MAD, first guess at the structure, which DFT may not use (24 atoms): 16 s on 4 vCPUs (AMD EPYC).", "r²SCAN single point, 2 runs (24 atoms): 26 s (75 k-points, light settings) and 40 s (32 k-points, spin-polarised) on 4 vCPUs (AMD EPYC).", "r²SCAN single point, 3 runs (24 atoms): from 16 s (75 k-points, spin-polarised, light settings) to 24 s (288 k-points) on 16 vCPUs (AMD EPYC), summing to 56 s.", "r²SCAN relaxation (24 atoms, 135 k-points, 5 steps): 31 s on 16 vCPUs (AMD EPYC).", "r²SCAN single point with band energies, 3 runs (24 atoms, 135 k-points): from 17 s (bands at 19 k-points) to 86 s (bands at 408 k-points) on 16 vCPUs (AMD EPYC), summing to 2.4 min.", "r²SCAN single point with density of states (24 atoms, 75 k-points, 600-point k-mesh for the density of states): 36 s on 16 vCPUs (AMD EPYC).", "r²SCAN+SOC single point with density of states (24 atoms, 75 k-points, 600-point k-mesh for the density of states): 7.7 min on 16 vCPUs (AMD EPYC).", "r²SCAN+SOC single point with band energies (24 atoms, 75 k-points, bands at 12 k-points): 38 s on 16 vCPUs (AMD EPYC).", "Together these used 3.5 vCPU-hours."]}}